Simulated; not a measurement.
{"step": "SiI2N(CH3)2* → N(CH3)2* + SiI2*", "face": "tetragonal MoSi₂(110)", "about": "Part of a network of reactions for the thermal atomic layer deposition of MoSi2 on itself. The slab was cut from the crystal at rev-vdW-DF2's lattice (a = 3.215, c = 7.867 Å), and is 6.8 Å thick, with its lowest 50% of atoms held and Mo and Si outermost. In rev-vdW-DF2 its surface energy is 8% above that of the lowest face that was tried, (112), at chemical potentials midway between those of the film's equilibria with its two neighbouring solids. In rev-vdW-DF2's tests of this slab with Cl, CO and an adatom, a finer k-mesh than the energies' moved an energy of adsorption by up to 0.005 eV (0.2%), a wider cell (where the site was the same) by 0.007 eV (0.3%), and more held layers by 0.04 eV (2.1%), where the percentages are of those energies' mean size. The film is taken to be this form of the crystal, though it may grow in another, or be amorphous.", "method": "Plane-wave PAW DFT in our DFT code. rev-vdW-DF2 made the structures and vibrations, from starts that learned potentials proposed, and r²SCAN+rVV10, optB88-vdW and RPBE are single points on those structures. optB88-vdW is close kin to rev-vdW-DF2, so their agreement shows little, and RPBE has no dispersion, so it binds large fragments too weakly. A star marks what is adsorbed. Each fragment is alone in its cell on a clean face, where a film that grows is crowded and rough. Energies are electronic, with no zero-point energy unless they say so. The slab is Mo28Si56, with its lowest 42 atoms held, in a cell of 1.25 nm² by 25 Å, with a dipole correction. Its k-mesh is 2×2 shifted for structures and 3×3 for energies, which are extrapolated from a Gaussian smearing of 0.2 eV. Each energy had a search for lower electronic states. rev-vdW-DF2's also tested for a magnet, and the other methods have spin only where it found one. Wavenumbers are with the slab held still, so by the reduced mass the stretch of a bond to one of its atoms is too low, by up to about half where that atom is much the lighter. Reactants and products are each at their lowest found, and apart, from runs that aren't among those timed here. Atoms count as bonded within 1.22 times the sum of their covalent radii plus 0.1 Å, and hollows of different stacking aren't told apart.", "search": "The learned potential PET-MAD began 18 scans and 40 guesses with the bonds half made, and refined the lowest, which it also tried at 24 other places. Another learned potential climbed from 32 copies of the lowest tops. A second search began from a low pose of SiI2N(CH3)2* that DFT had relaxed, and DFT also tried pulling that apart. DFT tried 3 of the lowest paths, and a lower one may exist. Moves between sites and conformers are taken to be faster than the step. One calculator jumped between all these structures, which is the likely cause of any warning on its trajectory's energy.", "known_errors": ["Against 15 barriers of small molecules on Ru, Rh, Ir and NiAl, derived from measurements (three are those of functionals that match molecular beams, one of them RPBE), the mean absolute error was 0.41 eV (46% of the mean size) in rev-vdW-DF2, 0.50 (55%) in r²SCAN+rVV10, 0.35 (39%) in optB88-vdW and 0.16 (18%) in RPBE. On average rev-vdW-DF2 put the 7 from the gas 0.56 eV (77%) too low, the 5 splittings on the surface 0.29 eV (31%) too low and the 3 recombinations 0.28 eV (22%) too high. In rev-vdW-DF2, 29 differences between them of over 0.2 eV (0.87 on average) were 58% off, and 86% had the right sign. So rev-vdW-DF2 missed our pass mark (0.2 eV and 25%, with differences under 50% off and 85% right in sign). RPBE met it. Trends between faces are barely tested. No measured case had a halogen, a precursor or a large ligand, or was on Mo or a silicide.", "A random 162 steps were searched again on PET-MAD alone, about three times as hard and from another seed. In rev-vdW-DF2 its top was over 0.1 eV lower (about 14% of a typical barrier) in 24, and that much higher in 11. Only 10 of the lower ones were converged saddles that lead to the products, and those were at most 0.5 eV lower.", "As a test of the program alone, VASP made r²SCAN+rVV10 single points on the same structures for 1099 steps of smaller fragments without spin. Its barriers differed from our DFT code's by a mean 0.004 eV (0.6% of their mean size), and by at most 0.03."], "outcome": "The top is a saddle that was converged on DFT's forces, with a negative curvature along its mode. DFT relaxations from its two sides gave the structures before and after it. Those could stop at 0.05 eV/Å, so either may be a shelf and no true minimum.", "top_above_the_reactants_eV": {"rev-vdW-DF2": 1.23, "r²SCAN+rVV10": 1.48, "optB88-vdW": 1.22, "RPBE": 1.52, "range": "0.30 eV, 22% of their mean size (0.26 eV without RPBE)"}, "rates": {"about": "By transition-state theory, at kT/h over the highest in free energy of the top and the two sides, with no tunnelling, diffusion or count of equivalent paths. Where two fragments meet, a constant is per site, and is to be multiplied by both coverages. The adsorbate's atoms vibrate harmonically on a rigid slab, with imaginary modes and those under 50 cm⁻¹ raised to that, which understates the entropy of what is loosely bound.", "°C": [200, 300, 400], "forward": {"rev-vdW-DF2_zero_point_change_to_the_top_eV": -0.05, "rev-vdW-DF2_prefactor_over_the_top_at_300_°C_per_s": "2.1e+12", "log10_rate_constant_per_s": {"rev-vdW-DF2": [-0.4, 1.9, 3.4], "r²SCAN+rVV10": [-3.0, -0.3, 1.6], "optB88-vdW": [-0.2, 2.0, 3.5], "RPBE": [-3.4, -0.7, 1.3], "range": [3.2, 2.7, 2.2], "range_without_RPBE": [2.8, 2.3, 1.9]}}, "backward": {"rev-vdW-DF2_zero_point_change_to_the_top_eV": 0.0, "rev-vdW-DF2_prefactor_over_the_top_at_300_°C_per_s": "1.6e+12", "log10_rate_constant_per_s": {"rev-vdW-DF2": [3.6, 5.1, 6.2], "r²SCAN+rVV10": [3.0, 4.6, 5.7], "optB88-vdW": [4.0, 5.5, 6.5], "RPBE": [3.3, 4.9, 6.0], "range": [1.0, 0.9, 0.8], "range_without_RPBE": [1.0, 0.9, 0.8]}}}, "in_rev-vdW-DF2": {"apart": {"SiI2N(CH3)2*": "Si to 1 Mo and 1 Si; I to 1 Mo (×2)", "N(CH3)2*": "N to 1 Mo", "SiI2*": "I to 1 Mo (×2); Si to 1 Mo and 1 Si"}, "along_the_path": {"before": {"eV_against_the_top_on_the_structures_mesh": -0.82, "parting_N5–Si10_Å": 1.8, "bonded": "N to 1 Mo; Si to 1 Mo and 1 Si; I to 1 Mo (×2)"}, "top": {"eV_against_the_top_on_the_structures_mesh": 0.0, "parting_N5–Si10_Å": 3.36, "bonded": "N to 1 Mo; Si to 1 Si; I to 1 Mo (×2)"}, "after": {"eV_against_the_top_on_the_structures_mesh": -0.83, "parting_N5–Si10_Å": 4.14, "bonded": "N to 1 Mo; Si to 2 Mo and 2 Si; I to 1 Mo (×2)"}}, "at_the_top": {"bonds_to_the_slab_Å": {"N5–Mo(s)": [2.06], "Si10–Si(s)": [2.37], "I11–Mo(s)": [2.91], "I12–Mo(s)": [2.9]}, "own_bonds_Å": {"C1–N5": 1.46, "N5–C6": 1.46, "Si10–I11": 2.72, "Si10–I12": 2.71}, "bader_charge_e": -0.68, "bader_charges_e": {"C1": 0.31, "N5": -1.01, "C6": 0.31, "Si10": 0.43, "I11": -0.38, "I12": -0.37}, "work_function_eV": {"clean": 4.45, "with_it": 4.25}, "d_band_centre_of_the_bonded_atoms_when_clean_eV": -0.11, "largest_move_of_a_slab_atom_Å": 0.21, "wavenumbers_cm-1": "62i 16 31 32 48 69 89 91 91 126 148 154 209 263 288 297 334 555 924 1002 1039 1083 1112 1183 1371 1393 1410 1418 1430 1439 2831 2835 2922 2925 3009 3011", "structure_Å": "C1 0.00 0.00 2.96; H2 1.04 -0.38 3.05; H3 -0.61 -0.80 2.51; H4 -0.37 0.21 3.98; N5 -0.02 1.21 2.14; C6 0.49 2.31 2.95; H7 1.59 2.25 3.05; H8 0.07 2.27 3.98; H9 0.24 3.29 2.51; Si10 -3.32 1.81 2.24; I11 -4.99 -0.25 2.83; I12 -4.14 4.33 2.82; Mo(s) -0.23 1.25 0.09; Si(s) -2.81 1.74 -0.08; Mo(s) -4.58 -0.23 -0.05; Mo(s) -3.71 4.23 -0.05"}}, "run_times": ["a search for a fragment's poses with the learned potential PET-MAD (96 atoms): 767 s on 16 vCPUs (AMD EPYC).", "a search for a step's saddles with the learned potential PET-MAD, 2 runs (96 atoms): 1,749 to 2,018 s each on 16 vCPUs (AMD EPYC).", "rev-vdW-DF2 search for a saddle and its ends in our DFT code, with the learned potential PET-MAD choosing the steps, 4 runs (96 atoms): 529 to 7,780 s each on 16 vCPUs (AMD EPYC, Intel Xeon).", "rev-vdW-DF2 relaxation of a slab in our DFT code (84 atoms): 23 s on 16 vCPUs (AMD EPYC).", "rev-vdW-DF2 single point on a slab in our DFT code, with a search for lower electronic states, 3 runs (84 to 96 atoms): 23 to 313 s each on 16 vCPUs (AMD EPYC).", "r²SCAN+rVV10 single point on a slab in our DFT code, with a search for lower electronic states, 2 runs (84 to 96 atoms): 89 to 183 s each on 16 vCPUs (AMD EPYC, Intel Xeon).", "optB88-vdW single point on a slab in our DFT code, with a search for lower electronic states, 2 runs (84 to 96 atoms): 34 to 42 s each on 16 vCPUs (AMD EPYC).", "RPBE single point on a slab in our DFT code, with a search for lower electronic states, 2 runs (84 to 96 atoms): 37 to 93 s each on 16 vCPUs (AMD EPYC, Intel Xeon).", "searches for saddles and their ends with a learned potential, and not DFT (96 atoms): 28 s on one shared H100.", "rev-vdW-DF2 force constants of an adsorbate by finite differences in our DFT code, 2 runs (96 atoms): 497 to 640 s each on 16 vCPUs (AMD EPYC)."]}